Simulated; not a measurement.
{"formula": "V5Te4", "space_group": "C2/m", "property": "phonon-limited electrical resistivity", "method": {"name": "An attempt at harmonic phonons and their coupling to each spin's electrons by linear response in PBEsol, without spin–orbit coupling, and then at the Boltzmann equation with the spins held as they came out, whose result our own script scales to the converged plasma energies", "program": "dft"}, "notes": ["Magnons and disorder of the spins are left out. They add to the resistivity and mix the two spins' currents, the more so the nearer the ordering temperature is, which isn't calculated here.", "These numbers are for spins that are held in order, which can itself make directions differ. If the real crystal orders only below 300 K, or not at all, then at 300 K its current isn't polarised, and any disordered moments may scatter more than the phonons do.", "It's in PBEsol since the DFT code's linear response in r²SCAN doesn't take magnets.", "The remaining notes are on the crystal's structure and ground state.", "r²SCAN can give a metal moments that are too large, or that the real one lacks, and can choose the wrong order.", "r²SCAN's large moments on V made several metals' volumes over 5% too large in our tests."], "caution": "Some of these results are doubtful; see the notes after them.", "values": {"resistivity_300K_microohm_cm": null}, "structure": {"cell": {"a": 13.709, "b": 4.092, "c": 9.682, "beta": 131.96}, "sites": [["V", "2a", 0, 0, 0], ["V", "4i", 0.32, 0, 0.7198], ["V", "4i", 0.4169, 0, 0.0721], ["Te", "4i", 0.07, 0, 0.3453], ["Te", "4i", 0.2657, 0, 0.1843]], "relaxed_in": "r²SCAN", "starting_structure": "a calculated one from the Materials Project"}, "ground_state": {"method": "r²SCAN", "program": "dft", "energy_above_hull_meV_per_atom": 27, "magnetic_order": "ferrimagnetic"}, "notes_on_the_results": {"notes": ["No value is given. PBEsol loses or turns 89% of its moments, so the response would be of another state than the ground state's. Either state may be the real one.", "The run's numbers follow all the same. They may be far off.", "The DFT code relaxed the crystal again in PBEsol, starting from the ground state's magnetic order, where its volume is 12.7% smaller, its cell's proportions change by 3% and its atoms move by up to 0.14 Å. The moments within its atoms' spheres are 90% below the ground state's, and its net moment is 1.06 μB per formula unit, against the ground state's 2.89. Linear response gave its harmonic phonons and their coupling to each spin's electrons, on a mesh that stands for a supercell 12 Å wide.", "With the spins held as they came out, the Boltzmann equation gives a perfect crystal 246 μΩ cm from phonons at 300 K, as the inverse of its mean conductivity. Its principal values are 158, 247 and 559. The mean free path, weighted by the current, is 1.96 nm. That is so short that a real crystal's resistivity would begin to saturate.", "Carriers, in PBEsol: those of the majority spin have a plasma energy of 1.05 eV and 0.16 states per eV per atom, with λ = 0.40 and λ_tr = 0.41. Those of the minority have a plasma energy of 1.47 eV and 0.27 states per eV per atom, with λ = 0.84 and λ_tr = 1.02. λ_tr counts each collision by how much it turns the current.", "By Ziman's formula, each spin's conductivity goes as its plasma energy squared over λ_tr. If only phonons scatter, and no collision flips a spin, the current's spin polarisation is then +12% in the mean over directions, and runs from −16% to +29% with the direction.", "By Drude's formula, the resistivity is scaled from the plasma energies on the Fermi surface's mesh to the converged ones. On half as many points along each axis of that mesh, it differs by up to 5%. For any spin that carries much of the current, the full mesh's density of states is within 3% of the converged one. The phonons' own mesh wasn't refined. At q = (0, 0, 0.5), q = (0.5, 0.5, 0), q = (0.5, 0.5, 0.5), q = (0.5, 0.5, −0.5) and q = (1, 0, 0) in the reciprocal axes of the cell that is given, where a distortion would double the primitive cell, the phonons are merely interpolated, so an instability there could be missed.", "The remaining notes are on the crystal's structure and ground state.", "The crystal's relaxation began in space group I4/m with 9 atoms in the primitive cell, and didn't keep that symmetry.", "Another structure of this formula, one from the Materials Project in space group C2/m too but with its atoms arranged differently, lies 19 meV per atom below the crystal.", "Against the structure on which the magnetic orders were first compared, the lowest one's relaxation strains the crystal by up to 3.8% and shifts atoms by up to 0.15 Å."], "on_the_method": {"known_error": "It leaves out magnons and disorder of the spins, and in our tests it gave 0.24 to 0.79 times the measured resistivities of seven magnets that are ordered at 300 K, and Fe's current a polarisation of 21%, against 77% measured in a film (arXiv:2412.20531). Those runs had passed the checks that this one failed."}}, "run_times": {"this_property": ["PBEsol single point (9 atoms, 48 k-points, spin-polarised): 7 s on 4 vCPUs (AMD EPYC).", "PBEsol single point (9 atoms, 540 k-points, spin-polarised): 18 s on 16 vCPUs (AMD EPYC).", "PBEsol relaxation (9 atoms, 192 k-points, spin-polarised, 8 steps): 29 s on 16 vCPUs (AMD EPYC).", "PBEsol DFPT electron–phonon coupling with its ground state and Boltzmann resistivity (9 atoms, 324 k-points, 12-point q-mesh, 6,144-point fine k- and q-mesh, spin-polarised): 2.7 h on 60 vCPUs (Intel Xeon).", "Together these used 161 vCPU-hours."]}}